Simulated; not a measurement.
{"formula": "ZrSiO4", "space_group": "I4_1/amd", "property": "the electronic and static permittivities, Born charges and optical vibrations at Γ", "method": {"name": "the dielectric response, starting from the crystal as relaxed in revPBE+D3", "program": "our DFT code", "run_in": "revPBE+D3", "as_run": ["Our DFT code calculated the response to a field and the vibrations at Γ by perturbation theory in revPBE+D3, for the relaxed crystal."], "by_quantity": ["birefringence: revPBE+D3, of the electrons alone, at long wavelengths; in size", "refractive index: revPBE+D3, of the electrons alone, at long wavelengths"], "in_general": "Perturbation theory gives the electronic permittivity and, except in most magnets, the Born charges. Where it can't take the ground state's functional, another stands in. Harmonic vibrations give the ions' part. Against measurements, r²SCAN's electronic permittivity was typically 5% off (HSE06's 2%), at worst 31% high or 66% low, and the top frequency 3%. Across 120 crystals, r²SCAN's static permittivity was typically 4% off below 20, and 21% above. Our DFT code gives the electrons' response and force constants. A repeat uses VASP. Our own scripts take slopes where runs give only forces or Berry phases, impose symmetry and sum rules, find the modes, and apply Gonze and Lee's formulas."}, "notes": ["Our DFT code calculated the response to a field and the vibrations at Γ by perturbation theory in revPBE+D3, for the relaxed crystal."], "structure": {"origin_choice": 2, "cell": {"a": 6.627, "c": 6.013}, "sites": [["Zr", "4a", 0, 0.75, 0.125], ["Si", "4b", 0, 0.25, 0.375], ["O", "16h", 0, 0.065, 0.1956]], "relaxed_in": "revPBE+D3", "starting_structure": "a measured one from the Crystallography Open Database"}, "values": {"electronic_permittivity": 4.15, "static_permittivity": 13.3, "refractive_index": 2.037, "birefringence": 0.05, "lowest_optical_vibration_at_Γ_in_cm⁻¹": 119, "highest_vibration_at_Γ_without_the_longitudinal_shift_in_cm⁻¹": 989, "highest_vibration_at_Γ_with_the_longitudinal_shift_in_cm⁻¹": 1073}, "notes_on_the_results": {"notes": ["Electronic permittivity ε∞, with the ions held: 4.08 in the plane of a and b and 4.29 along c, with a mean of 4.15. Well below the gap and above the vibrations, the mean gives a refractive index of 2.037, and the birefringence is 0.050, with the higher index for a field along c.", "Born charges in e, as means over directions: Zr +5.21 (principal values +4.63, +5.51 and +5.51), Si +3.64 (principal values +3.24, +3.24 and +4.45), O −2.21 (principal values −3.31, −2.19 and −1.14).", "Static permittivity, with the ions free and the cell held: 13.6 in the plane of a and b and 12.6 along c, with a mean of 13.3. Of the 9.16 that the ions add to the mean, 4.83 comes from the vibration at 263 cm⁻¹ (kinetic energy 49% O and 46% Zr), 2.34 from that at 315 cm⁻¹ (56% O and 42% Zr) and 0.94 from that at 848 cm⁻¹ (63% O and 37% Si). The polar vibrations' mean frequency, weighted by what each adds and taken over inverse squares, is 303 cm⁻¹.", "Optical vibrations at Γ, without the longitudinal shift, run from 119 to 989 cm⁻¹, and number 33. The lowest one's kinetic energy is 100% O, and the highest one's 65% O and 35% Si. With the field that a long polar wave brings, the highest frequency in any direction is 1073 cm⁻¹, and that vibration's kinetic energy is 54% O and 46% Si."]}, "run_times": {"this_calculation": ["Our DFT code, revPBE+D3 DFPT Γ-point phonons, permittivity and Born charges with their ground state (12 atoms, 4×4×4 k-mesh, 4×4×4 k-mesh for the field's response in a reduced basis): 65 s on 4 vCPUs (Intel Xeon)."]}}